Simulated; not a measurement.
{"formula": "KRhTe2", "space_group": "R-3m", "property": "band gap", "method": {"name": "HSE06, without phonons or spin–orbit coupling, but for the values that name the coupling", "program": "dft", "known_error": "In our tests on 13 compounds of Ru, Rh or Os without moments, to which it gave under 2.3 eV, HSE06's gap was always wider than the measured one, by 0.35 eV on average."}, "notes": ["HSE06's band edges were sought on its k-mesh, at points where the ground state's bands lie at or near their edges, and where its own levels pointed to a narrower gap. So a place that symmetry doesn't fix is usually taken from those bands, and is only rough.", "The change that spin–orbit coupling makes to the gap is from HSE06 made self-consistent with it.", "Coordinates of k are in the reciprocal axes of the conventional cell."], "caution": "The crystal's structure or ground state is in some doubt; see the notes after the results.", "values": {"band_gap_eV": 1.02, "gap_type": "indirect", "valence_top_at": "Γ", "conduction_bottom_at": "near k = (0.26, 0, 0.84)", "least_direct_gap_eV": 1.36, "least_direct_gap_at": "near k = (0.23, 0, 0.73)", "band_gap_with_spin_orbit_eV": 0.65, "least_direct_gap_with_spin_orbit_eV": 1.22}, "structure": {"cell": {"a": 4.088, "c": 22.895}, "sites": [["K", "3a", 0, 0, 0], ["Rh", "3b", 0, 0, 0.5], ["Te", "6c", 0, 0, 0.2233]], "relaxed_in": "r²SCAN+rVV10", "starting_structure": "a calculated one from the Alexandria database"}, "ground_state": {"method": "r²SCAN+rVV10", "program": "dft", "energy_above_hull_meV_per_atom": 21, "band_gap_eV": 0.73, "band_gap_with_spin_orbit_eV": 0.4, "magnetic_order": "none"}, "notes_on_the_results": {"notes": ["The remaining notes are on the crystal's structure and ground state.", "Another structure of this formula, one from Alexandria in space group P-3m1, lies 16 meV per atom below the crystal."]}, "run_times": {"this_property": ["HSE06 single point with band energies, 2 runs (4 atoms): 9 s (32 k-points, bands at 2 k-points) and 19 s (196 k-points, bands at 3 k-points) on 16 vCPUs (Intel Xeon).", "HSE06 single point (4 atoms, 196 k-points): 15 s on 16 vCPUs (Intel Xeon).", "HSE06+SOC single point with band energies (4 atoms, 32 k-points, bands at 2 k-points): 51 s on 16 vCPUs (Intel Xeon).", "Together these used 25 vCPU-minutes."]}}